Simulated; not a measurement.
{"material": "amorphous SiO₂/largely crystalline HfO₂ with an oxide layer of Ga", "family": "dipole layers between amorphous silica and largely crystalline hafnia", "design": {"dopant": "Ga", "codopant": null, "share": 50}, "added_cations_1e14_per_cm2": {"Ga": 7.26}, "method": "Learned potentials made this structure. NEP89 quenched the two films, and PET-MAD relaxed them, and then, with every mass set to 25 u, melted the middle of the stack at 5000 K, held it at 3200 K for 4.5 ps, cooled it to 1400 K in 9 ps and then to 100 K, and relaxed it. r²SCAN at 500 eV (PAW, Γ point, dipole correction) then relaxed it for up to 12 steps, towards 0.12 eV/Å. Atoms tagged 0 stayed where the potentials put them, and those tagged 2 moved as one body. The undoped stacks' and crystalline oxides' values were calculated beforehand in the DFT code, with the same PAW files. A threshold shift is the vacuum step of a blank, which is the same stack with a layer of HfO₂, less this stack's.", "check_against_measurements": "This method missed its check: for six elements, differences between mean shifts were 0.32 V off, where 0.25 was allowed and predicting no change gives 0.44. That supports a large change's direction, and not its size. The other quantities are unchecked. No measured shift was compared for Ga.", "limits": "There is no silicon channel, gate metal or fixed charge, and the layer was put at the interface by hand. The potentials have no explicit long-range electrostatics. PET-MAD's energies favour large dipoles more than r²SCAN's do, so it probably exaggerates differences between layers. The slab's free faces can set its gap. The melt's height is fixed by an assumed volume for each oxide, which the added thickness mostly repeats.", "note": "This is one small glass. Its step scatters from glass to glass by 0.6 to 1.2 V, depending on the layer, so only the mean of many is a prediction. A state's shares are as the DFT code divides it among the atoms, and another division would give other shares.", "zero_of_the_shifts": "The blank only adds HfO₂ to HfO₂, which should shift nothing, yet its vacuum step lies 0.26 ± 0.05 V from that of the stack with no layer, for an unknown cause. So the zero of these shifts is unsure by about that much, and those from the blank were mostly more negative than the measured ones.", "threshold_shift_of_all_cells_V": {"mean": 0.137, "standard_error": 0.067, "cells": 128, "mean_from_the_stack_with_no_layer": 0.402}, "r2SCAN": {"vacuum_step_hafnia_less_silica_eV": -1.7, "slab_gap_eV": 4.193, "highest_filled_state_shares": {"O": 0.95, "Si": 0.01, "Hf": 0.04, "Ga": 0.01}, "lowest_empty_state_shares": {"O": 0.54, "Si": 0.02, "Hf": 0.3, "Ga": 0.14}, "threshold_shift_V": 0.349, "largest_force_left_eV_per_angstrom": 0.067, "dopants": {"Ga": {"effective_coordination_number": 4.32, "oxygen_bond_angstrom": 1.893, "share_of_its_oxygens_on_Si": 0.36, "share_of_its_oxygens_on_Hf": 0.68}}, "Si_O_Si_bridges": 41, "oxygens_on_one_Si": 14, "O_O_bonds": 0}, "structure_from_the_learned_potentials": {"cell_angstrom": [10.5, 10.5, 28.0], "elements": "O O O O Si O O Si O Si O Si O O O O O Si Si O O Si Si Si O Si O O O Si O O O Si Si O O O Si O Si O O Si O Si O O Si O O O O O Si O O O O O O Si O Si Si O O O Si O O Si O O Hf O O O O O Hf O Hf Hf O O O Hf Hf O Hf Hf O O Hf Hf O O O O O O O O O Hf O O Hf Hf O O O O O O O Hf O O O Hf Hf Hf O Hf Hf O O O Hf O O O Hf O O O Hf O Hf O Hf O O Ga O O Ga O O Ga O Ga Ga O Ga Ga O O O O Ga O", "tags": "11101010110011101010101001111111010100000111000000000001100111001111000111221212221211212222211111112212122121221211212111211122221221122111212211111111111111111111", "positions_angstrom": [[4.682, 5.216, 13.335], [7.693, 7.91, 9.756], [2.378, 9.427, 12.458], [5.884, 2.443, 5.327], [1.011, 8.759, 11.732], [0.564, 1.267, 5.242], [6.533, 6.418, 11.79], [8.22, 1.629, 8.127], [8.909, 5.848, 8.789], [3.095, 5.951, 9.966], [4.979, 0.571, 7.092], [3.121, 4.092, 7.51], [4.092, 1.232, 11.84], [0.911, 8.958, 10.085], [9.21, 6.469, 11.233], [8.508, 2.124, 5.087], [10.213, 9.599, 12.205], [9.2, 8.319, 5.704], [1.737, 8.299, 8.843], [8.0, 7.351, 5.098], [5.555, 0.893, 9.673], [5.835, 0.018, 8.345], [3.549, 9.048, 13.554], [1.862, 1.843, 8.604], [3.276, 1.653, 5.458], [4.429, 8.018, 8.758], [8.623, 2.023, 9.628], [3.37, 4.783, 8.93], [9.283, 5.285, 13.745], [3.066, 4.947, 12.964], [10.357, 4.106, 10.115], [1.837, 6.75, 9.345], [7.012, 6.582, 7.375], [9.168, 5.183, 10.22], [3.934, 6.487, 5.997], [3.191, 9.025, 8.979], [9.583, 1.3, 7.324], [5.411, 6.386, 5.302], [4.66, 1.943, 6.277], [0.157, 7.94, 5.055], [6.974, 6.236, 5.774], [0.983, 7.267, 12.3], [5.123, 3.395, 10.644], [9.979, 2.511, 10.411], [1.915, 0.639, 7.513], [9.534, 1.0, 5.72], [1.792, 3.168, 7.642], [2.84, 7.321, 5.138], [8.152, 7.243, 8.335], [7.395, 0.229, 7.939], [2.162, 9.77, 5.252], [4.149, 7.168, 7.438], [7.429, 4.682, 5.456], [3.195, 5.057, 6.222], [1.643, 8.293, 5.635], [3.195, 1.924, 9.496], [4.413, 6.947, 9.984], [9.048, 9.944, 5.453], [7.467, 2.858, 7.369], [7.996, 4.298, 10.963], [3.677, 7.591, 14.242], [9.132, 9.163, 13.347], [4.41, 3.12, 7.366], [1.981, 0.748, 5.867], [4.516, 1.909, 10.424], [0.692, 1.693, 9.716], [5.71, 8.936, 8.557], [2.868, 5.452, 11.462], [7.337, 3.072, 5.761], [9.196, 7.953, 7.307], [1.437, 8.235, 7.232], [7.842, 7.336, 11.29], [2.401, 1.1, 16.926], [8.54, 6.461, 16.958], [2.198, 0.498, 22.517], [0.445, 6.897, 22.941], [2.367, 6.603, 17.313], [2.201, 9.745, 20.933], [6.635, 7.685, 15.126], [5.699, 9.752, 20.929], [9.197, 0.499, 22.515], [5.698, 7.225, 21.13], [8.867, 4.753, 15.781], [5.698, 0.502, 22.514], [10.274, 0.916, 16.276], [1.155, 1.006, 14.135], [5.698, 1.975, 21.124], [7.216, 7.938, 16.999], [7.449, 8.339, 21.413], [7.449, 4.456, 22.886], [5.698, 5.751, 22.518], [0.45, 3.084, 21.415], [3.949, 4.456, 22.89], [1.812, 3.94, 17.084], [0.545, 2.396, 17.526], [2.168, 9.977, 18.734], [7.735, 0.909, 18.983], [5.283, 2.551, 17.538], [3.687, 8.435, 19.235], [9.008, 2.948, 14.59], [0.448, 4.454, 22.886], [9.199, 7.22, 21.12], [3.887, 5.129, 18.795], [7.451, 6.899, 22.94], [0.722, 3.288, 19.332], [7.449, 3.089, 21.412], [2.198, 7.217, 21.127], [5.02, 9.062, 12.845], [3.947, 8.337, 21.417], [9.286, 10.114, 18.873], [7.448, 9.707, 22.888], [0.447, 9.704, 22.884], [0.312, 6.014, 15.79], [2.198, 1.968, 21.126], [9.759, 2.406, 12.01], [1.51, 9.097, 16.921], [3.946, 6.897, 22.945], [6.052, 10.419, 18.992], [9.199, 1.97, 21.126], [5.69, 6.676, 17.631], [7.27, 8.751, 19.129], [3.099, 1.519, 13.461], [3.948, 3.088, 21.415], [5.6, 7.316, 13.549], [6.769, 3.658, 13.139], [0.099, 7.43, 17.335], [2.198, 5.748, 22.519], [5.698, 4.503, 20.931], [3.948, 1.648, 22.941], [3.95, 9.706, 22.89], [5.3, 4.539, 17.38], [7.447, 1.649, 22.939], [9.196, 9.748, 20.93], [4.04, 0.478, 18.72], [4.44, 1.024, 16.639], [9.199, 4.497, 20.929], [0.448, 1.646, 22.944], [4.11, 4.724, 15.876], [1.763, 4.963, 18.888], [0.464, 8.696, 19.254], [9.198, 5.75, 22.512], [9.518, 3.539, 17.128], [0.449, 8.334, 21.412], [2.2, 4.496, 20.934], [0.495, 0.725, 18.834], [9.757, 1.315, 14.498], [9.834, 8.138, 14.396], [6.761, 4.455, 15.863], [6.235, 4.463, 11.559], [3.396, 10.243, 14.719], [0.241, 6.135, 18.782], [1.388, 0.008, 15.729], [4.586, 2.152, 14.807], [3.964, 6.979, 18.226], [5.51, 3.821, 14.533], [7.881, 8.408, 12.506], [8.684, 3.662, 12.889], [2.234, 5.352, 15.886], [8.605, 0.004, 14.032], [1.993, 5.539, 14.041], [9.092, 8.918, 17.284], [5.82, 10.006, 17.022], [0.189, 6.547, 13.813], [2.795, 3.374, 13.062]]}, "structure_after_r2SCAN": {"cell_angstrom": [10.5, 10.5, 28.0], "elements": "O O O O Si O O Si O Si O Si O O O O O Si Si O O Si Si Si O Si O O O Si O O O Si Si O O O Si O Si O O Si O Si O O Si O O O O O Si O O O O O O Si O Si Si O O O Si O O Si O O Hf O O O O O Hf O Hf Hf O O O Hf Hf O Hf Hf O O Hf Hf O O O O O O O O O Hf O O Hf Hf O O O O O O O Hf O O O Hf Hf Hf O Hf Hf O O O Hf O O O Hf O O O Hf O Hf O Hf O O Ga O O Ga O O Ga O Ga Ga O Ga Ga O O O O Ga O", "tags": "11101010110011101010101001111111010100000111000000000001100111001111000111221212221211212222211111112212122121221211212111211122221221122111212211111111111111111111", "positions_angstrom": [[4.626, 5.16, 13.206], [7.692, 7.919, 9.739], [2.312, 9.445, 12.37], [5.884, 2.443, 5.327], [0.94, 8.767, 11.672], [0.564, 1.267, 5.242], [6.501, 6.371, 11.696], [8.22, 1.629, 8.127], [8.922, 5.848, 8.765], [3.065, 5.974, 9.921], [4.979, 0.571, 7.092], [3.121, 4.092, 7.51], [4.089, 1.198, 11.804], [0.851, 8.985, 10.032], [9.184, 6.442, 11.208], [8.508, 2.124, 5.087], [10.123, 9.576, 12.148], [9.2, 8.319, 5.704], [1.715, 8.325, 8.827], [8.0, 7.351, 5.098], [5.571, 0.89, 9.672], [5.835, 0.018, 8.345], [3.512, 9.033, 13.424], [1.862, 1.843, 8.604], [3.276, 1.653, 5.458], [4.409, 8.032, 8.752], [8.62, 2.007, 9.625], [3.374, 4.8, 8.909], [9.22, 5.234, 13.634], [3.009, 4.899, 12.857], [10.348, 4.088, 10.111], [1.809, 6.774, 9.316], [7.012, 6.582, 7.375], [9.154, 5.16, 10.187], [3.934, 6.487, 5.997], [3.172, 9.038, 8.979], [9.583, 1.3, 7.324], [5.411, 6.386, 5.302], [4.66, 1.943, 6.277], [0.157, 7.94, 5.055], [6.974, 6.236, 5.774], [0.939, 7.274, 12.232], [5.08, 3.384, 10.602], [9.976, 2.491, 10.396], [1.915, 0.639, 7.513], [9.534, 1.0, 5.72], [1.792, 3.168, 7.642], [2.84, 7.321, 5.138], [8.152, 7.243, 8.335], [7.395, 0.229, 7.939], [2.162, 9.77, 5.252], [4.149, 7.168, 7.438], [7.429, 4.682, 5.456], [3.195, 5.057, 6.222], [1.643, 8.293, 5.635], [3.196, 1.904, 9.477], [4.379, 6.968, 9.984], [9.048, 9.944, 5.453], [7.467, 2.858, 7.369], [7.967, 4.27, 10.884], [3.614, 7.569, 14.098], [9.052, 9.119, 13.292], [4.41, 3.12, 7.366], [1.981, 0.748, 5.867], [4.513, 1.888, 10.4], [0.696, 1.683, 9.713], [5.696, 8.941, 8.562], [2.779, 5.439, 11.384], [7.337, 3.072, 5.761], [9.196, 7.953, 7.307], [1.437, 8.235, 7.232], [7.813, 7.298, 11.249], [2.312, 1.029, 16.764], [8.478, 6.4, 16.836], [2.109, 0.389, 22.298], [0.356, 6.788, 22.722], [2.295, 6.521, 17.145], [2.112, 9.636, 20.714], [6.561, 7.614, 14.984], [5.61, 9.643, 20.711], [9.108, 0.39, 22.296], [5.609, 7.116, 20.911], [8.808, 4.689, 15.677], [5.609, 0.393, 22.295], [10.162, 0.815, 16.168], [1.06, 0.961, 14.028], [5.609, 1.866, 20.905], [7.151, 7.861, 16.856], [7.36, 8.23, 21.194], [7.36, 4.348, 22.668], [5.609, 5.642, 22.299], [0.36, 2.976, 21.196], [3.86, 4.347, 22.671], [1.731, 3.844, 16.883], [0.466, 2.32, 17.362], [2.093, 9.897, 18.544], [7.657, 0.85, 18.793], [5.197, 2.464, 17.389], [3.606, 8.343, 19.03], [8.944, 2.894, 14.508], [0.359, 4.346, 22.668], [9.11, 7.111, 20.902], [3.806, 5.045, 18.623], [7.362, 6.79, 22.721], [0.653, 3.204, 19.139], [7.36, 2.98, 21.194], [2.109, 7.108, 20.908], [4.97, 9.022, 12.692], [3.858, 8.228, 21.198], [9.214, 10.065, 18.667], [7.359, 9.598, 22.669], [0.358, 9.595, 22.665], [0.237, 5.927, 15.654], [2.109, 1.859, 20.907], [9.738, 2.364, 11.985], [1.436, 9.011, 16.73], [3.857, 6.788, 22.726], [5.972, 10.359, 18.796], [9.11, 1.862, 20.907], [5.638, 6.588, 17.488], [7.182, 8.686, 18.929], [3.009, 1.491, 13.355], [3.858, 2.979, 21.196], [5.533, 7.274, 13.41], [6.721, 3.609, 13.046], [0.008, 7.364, 17.177], [2.109, 5.639, 22.3], [5.608, 4.394, 20.713], [3.858, 1.539, 22.722], [3.86, 9.597, 22.671], [5.25, 4.452, 17.247], [7.358, 1.54, 22.72], [9.107, 9.639, 20.711], [3.953, 0.388, 18.534], [4.356, 0.946, 16.456], [9.11, 4.388, 20.71], [0.359, 1.537, 22.726], [4.059, 4.667, 15.746], [1.69, 4.881, 18.693], [0.369, 8.609, 19.042], [9.109, 5.642, 22.294], [9.432, 3.472, 17.023], [0.36, 8.225, 21.193], [2.111, 4.388, 20.715], [0.432, 0.647, 18.688], [9.662, 1.256, 14.39], [9.776, 8.087, 14.314], [6.704, 4.392, 15.745], [6.209, 4.441, 11.479], [3.37, 10.218, 14.598], [0.18, 6.054, 18.617], [1.288, -0.061, 15.586], [4.495, 2.129, 14.675], [3.903, 6.886, 18.029], [5.449, 3.777, 14.415], [7.806, 8.356, 12.466], [8.629, 3.615, 12.812], [2.177, 5.272, 15.735], [8.492, -0.053, 13.968], [1.942, 5.508, 13.919], [9.008, 8.862, 17.095], [5.744, 9.951, 16.832], [0.124, 6.495, 13.704], [2.691, 3.334, 12.924]]}, "run_times": ["melt and quench of 2 cells with the learned potential PET-MAD, 64 runs (164 atoms): 2,658 to 6,344 s each on 4 vCPUs (AMD EPYC, Intel Xeon).", "r²SCAN relaxation, 128 runs (164 atoms): 89 to 1,094 s each on 16 vCPUs (AMD EPYC, Intel Xeon).", "HSE06 single point, 4 runs (164 atoms): 358 to 728 s each on 16 vCPUs (AMD EPYC, Intel Xeon)."]}